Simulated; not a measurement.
{"formula": "SrRh2O4", "space_group": "Pnma", "property": "electric field gradients and quadrupole couplings", "method": {"name": "r²SCAN", "program": "dft", "known_error": "In our tests on 74 crystals, 83 quadrupole couplings of various elements lay typically 10% from the measured ones, and within 25% four times in five, though small ones can be far off."}, "notes": ["The gradients are for atoms at rest. Vzz is the tensor's principal value of largest size. A coupling is the size of eQVzz/h, for the isotope's tabulated quadrupole moment Q (Stone, IAEA, INDC(NDS)-0833, 2021). A site's number counts its element's sites in the structure's order."], "caution": "Some of these results are doubtful; see the notes after them.", "structure": {"cell": {"a": 9.256, "b": 3.168, "c": 10.967}, "sites": [["Sr", "4c", 0.2369, 0.25, 0.1612], ["Rh", "4c", 0.0557, 0.25, 0.3868], ["Rh", "4c", 0.087, 0.25, 0.9015], ["O", "4c", 0.08, 0.25, 0.5728], ["O", "4c", 0.3058, 0.25, 0.842], ["O", "4c", 0.385, 0.25, 0.5212], ["O", "4c", 0.4657, 0.25, 0.2892]], "relaxed_in": "r²SCAN", "starting_structure": "a calculated one from the Alexandria database"}, "values": {"sites": {"Sr": {"Vzz_1e21_V_per_m2": 5.31, "asymmetry": 0.96, "isotope": "87Sr", "quadrupole_coupling_size_MHz": 39.2, "highest_NQR_line_MHz": 6.01}, "Rh1": {"Vzz_1e21_V_per_m2": -2.01, "asymmetry": 0.84}, "Rh2": {"Vzz_1e21_V_per_m2": -2.73, "asymmetry": 0.22}, "O1": {"Vzz_1e21_V_per_m2": -5.29, "asymmetry": 0.1, "Vzz_axis": "at 60° to its shortest bond (to Rh)", "isotope": "17O", "quadrupole_coupling_size_MHz": 3.28, "highest_NQR_line_MHz": 0.981}, "O2": {"Vzz_1e21_V_per_m2": -9.03, "asymmetry": 0.3, "Vzz_axis": "along c", "isotope": "17O", "quadrupole_coupling_size_MHz": 5.59, "highest_NQR_line_MHz": 1.65}, "O3": {"Vzz_1e21_V_per_m2": -5.81, "asymmetry": 0.16, "Vzz_axis": "at 62° to its shortest bond (to Rh)", "isotope": "17O", "quadrupole_coupling_size_MHz": 3.6, "highest_NQR_line_MHz": 1.07}, "O4": {"Vzz_1e21_V_per_m2": -13.5, "asymmetry": 0.26, "Vzz_axis": "at 86° to its shortest bond (to Rh)", "isotope": "17O", "quadrupole_coupling_size_MHz": 8.35, "highest_NQR_line_MHz": 2.47}}}, "ground_state": {"method": "r²SCAN", "program": "dft", "energy_above_hull_meV_per_atom": 0, "magnetic_order": "none"}, "notes_on_the_results": {"notes": ["By Löwdin's projections, O2's p orbital along the axis of Vzz holds 1.78 electrons, and the two across it 1.57 each on average; O3's p orbital along the axis of Vzz holds 1.71 electrons, and the two across it 1.59 each on average; O4's p orbital along the axis of Vzz holds 1.84 electrons, and the two across it 1.54 each on average. These counts move charge from anions to cations, so they compare only between sites with like neighbours, and to about 0.03 electron. In our tests such counts followed large changes of a gradient, but not always those of about 10%.", "Where the asymmetry is near 1, Vzz's sign and axis say little.", "The remaining notes are on the crystal's structure and ground state.", "In our tests on compounds of Rh, Ir, Pd, Pt or Au with oxygen or a halogen, so narrow a gap in r²SCAN was typically 45 to 65% narrower than HSE06's, which may itself be too wide."]}, "run_times": {"this_property": ["r²SCAN single point with electric field gradients (28 atoms, 120 k-points): 14 s on 16 vCPUs (AMD EPYC).", "r²SCAN single point (28 atoms, 120 k-points): 15 s on 16 vCPUs (AMD EPYC).", "Together these used 7.7 vCPU-minutes."]}}